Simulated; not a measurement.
{"formula": "CsSmMo2O8", "space_group": "P-3m1", "property": "effective masses", "method": {"name": "r²SCAN without spin–orbit coupling or phonons, as the bare bands' conductivity masses, averaged over each edge's carriers at 300 K", "program": "Our DFT code and BoltzTraP2 26.3.1"}, "notes": ["A carrier's mass is the harmonic mean over directions.", "The distance to the next band is the least at one k-point, among the states within 0.1 eV of the edge.", "Real 4f levels, which are left out, can lie within the gap, and then take the place of a band edge.", "The remaining notes are on the crystal's structure and ground state.", "Sm is calculated as trivalent, with its 4f electrons held in the core, so their moment and levels are left out. Its PAW file is pslibrary's, regenerated with an added f projector that was set by agreement with VASP.", "Sm's empty 4f level may really lie below the conduction band, and narrow the gap.", "The gap in r²SCAN is usually too narrow, unless a real 4f level lies inside it."], "caution": "Some of these results are doubtful; see the notes after them.", "structure": {"cell": {"a": 6.074, "c": 8.254}, "sites": [["Cs", "1a", 0, 0, 0], ["Sm", "1b", 0, 0, 0.5], ["Mo", "2d", "1/3", "2/3", 0.2581], ["O", "2d", "1/3", "2/3", 0.0495], ["O", "6i", 0.173, 0.827, 0.3276]], "relaxed_in": "r²SCAN", "starting_structure": "a calculated one from the Open Quantum Materials Database"}, "values": {"electron_mass_mₑ": 1.5, "electron_masses_by_direction_mₑ": {"in the ab plane": 1.1, "along c": 4.9}, "electron_density_of_states_mass_mₑ": 2.5, "effective_density_of_conduction_states_at_300_K_per_cm3": 9.9e+19, "conduction_bottom_at": "Γ", "distance_to_the_next_conduction_band_eV": 0.0, "hole_mass_mₑ": 5.0, "hole_masses_by_direction_mₑ": {"in the ab plane": 5.0, "along c": 5.1}, "hole_density_of_states_mass_mₑ": 12, "effective_density_of_valence_states_at_300_K_per_cm3": 1.1e+21, "valence_top_at": "M", "distance_to_the_next_valence_band_eV": 0.0}, "ground_state": {"method": "r²SCAN", "program": "our DFT code", "energy_above_hull_meV_per_atom": 39, "magnetic_order_without_4f_moments": "none"}, "notes_on_the_results": {"notes": ["Two bands meet at the conduction bottom, to within 5 meV.", "The remaining notes are on the crystal's structure and ground state.", "The crystal lies 39 meV per atom above another structure of this formula, one from the Materials Project in space group P2/c."], "on_the_method": {"known_error": "We have no test on bands as narrow as its holes', whose masses depend strongly on the functional, and whose real carriers often hop as small polarons."}}, "run_times": {"this_property": ["Our DFT code, r²SCAN single point with band energies, 2 runs (12 atoms, 36 k-points): 8 s (bands at 1 k-point) and 16 s (bands at 31 k-points) on 4 vCPUs (Intel Xeon).", "Our DFT code, r²SCAN single point with band energies, 4 runs (12 atoms, 36 k-points): from 7 s (bands at 200 k-points) to 17 s (bands at 320 k-points) on 16 vCPUs, summing to 49 s.", "BoltzTraP2, band interpolation and Boltzmann transport (12 atoms, 9 bands, 274 irreducible k-points): 5 s on 4 vCPUs (Intel Xeon).", "Together these used 15 vCPU-minutes."]}}